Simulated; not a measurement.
{"series": "On amorphous AlF₃, one Al atom takes one Cl after another", "what_changes": "their number", "about": "These values are gathered from the members' own records, and the series may have further members that aren't given here. A pair of members is compared in the methods that have both. The methods disagree on it if two put it in opposite orders, each by more than any stated margin, and it's otherwise too close to tell if one is within that margin. Signs are counted likewise. A percentage is null where the mean size is within the margin. Agreement between methods doesn't show that they're right.", "quantities": [{"quantity": "the energy to take up the last ligand from its acid, in eV", "methods_and_checks": ["A model of a step in thermal atomic layer etching. Materials and reagents are varied systematically, so this pair needn't be a known or workable etch. Each value is the energy of its equation's right side less the left, so a large positive one is a very unfavourable step. What isn't in square brackets is a gas. Each gas is the one written molecule, though some would condense or form dimers, as those of Al and Ga do strongly. Plane-wave PAW DFT, with no zero-point terms. Learned potentials proposed the structures, r²SCAN+rVV10 converged them, and any other method is a single point on those. RPBE has no dispersion term, so can put a state that dispersion binds, as it does a large adsorbed molecule, far too high. This sort missed our check against the temperatures at which chlorosilanes and TiCl₄ begin to etch fluoride powders, which tests only an order. Over 17 cases, the energy of an atom's whole removal from one flat face in r²SCAN+rVV10 put 28 of 38 like pairs (74%) in the measured order, where the mark was 75% and chance gives 50%. Those cases rest on seven slabs, and no other ligand or sort of surface was tested. With two or more ligands on the atom, one search alone can miss a far lower form. "], "members": [{"member": "1", "note": "[surface] + HCl → [Al with 1 Cl] + HF. Its own record lists a doubt.", "r²SCAN+rVV10": 0.33, "HSE06-D3(BJ)": 0.23, "rev-vdW-DF2": 0.32, "RPBE": 0.33, "ωB97M-V": 0.3}, {"member": "2", "note": "[Al with 1 Cl] + HCl → [Al with 2 Cl] + HF. Its own record lists a doubt.", "r²SCAN+rVV10": 0.49, "HSE06-D3(BJ)": 0.33, "rev-vdW-DF2": 0.44, "RPBE": 0.5, "ωB97M-V": 0.44}, {"member": "3", "note": "[Al with 2 Cl] + HCl → [Al with 3 Cl] + HF. By a learned potential, the surface with 3 Cl on its Al atom and 3 F fewer is metastable by about 0.4 eV. Its own record lists a doubt.", "r²SCAN+rVV10": 0.91, "HSE06-D3(BJ)": 0.74, "rev-vdW-DF2": 0.86, "RPBE": 0.98, "ωB97M-V": 0.86}], "agreement": {"margin": 0.03, "all methods but RPBE": {"on_each_member's_sign": {"agree": 3, "disagree": 0}, "on_each_pair's_order": {"agree": 3, "disagree": 0}}, "all methods": {"on_each_member's_sign": {"agree": 3, "disagree": 0}, "on_each_pair's_order": {"agree": 3, "disagree": 0}}, "HSE06-D3(BJ) against r²SCAN+rVV10": {"on_each_member's_sign": {"agree": 3, "disagree": 0}, "on_each_pair's_order": {"agree": 3, "disagree": 0}, "mean_difference": -0.143, "mean_absolute_difference_as_percent_of_the_mean_size": 24.9, "mean_absolute_difference_in_changes_between_members_as_percent_of_their_mean_size": 12.1}, "rev-vdW-DF2 against r²SCAN+rVV10": {"on_each_member's_sign": {"agree": 3, "disagree": 0}, "on_each_pair's_order": {"agree": 3, "disagree": 0}, "mean_difference": -0.0367, "mean_absolute_difference_as_percent_of_the_mean_size": 6.4, "mean_absolute_difference_in_changes_between_members_as_percent_of_their_mean_size": 6.9}, "ωB97M-V against r²SCAN+rVV10": {"on_each_member's_sign": {"agree": 3, "disagree": 0}, "on_each_pair's_order": {"agree": 3, "disagree": 0}, "mean_difference": -0.0433, "mean_absolute_difference_as_percent_of_the_mean_size": 7.5, "mean_absolute_difference_in_changes_between_members_as_percent_of_their_mean_size": 3.4}, "RPBE against r²SCAN+rVV10": {"on_each_member's_sign": {"agree": 3, "disagree": 0}, "on_each_pair's_order": {"agree": 3, "disagree": 0}, "mean_difference": 0.0267, "mean_absolute_difference_as_percent_of_the_mean_size": 4.6, "mean_absolute_difference_in_changes_between_members_as_percent_of_their_mean_size": 12.1}}}, {"quantity": "the energy for the atom to leave with its ligands, in eV", "methods_and_checks": ["A model of a step in thermal atomic layer etching. Materials and reagents are varied systematically, so this pair needn't be a known or workable etch. Each value is the energy of its equation's right side less the left, so a large positive one is a very unfavourable step. What isn't in square brackets is a gas. Each gas is the one written molecule, though some would condense or form dimers, as those of Al and Ga do strongly. Plane-wave PAW DFT, with no zero-point terms. Learned potentials proposed the structures, r²SCAN+rVV10 converged them, and any other method is a single point on those. RPBE has no dispersion term, so can put a state that dispersion binds, as it does a large adsorbed molecule, far too high. This sort missed our check against the temperatures at which chlorosilanes and TiCl₄ begin to etch fluoride powders, which tests only an order. Over 17 cases, the energy of an atom's whole removal from one flat face in r²SCAN+rVV10 put 28 of 38 like pairs (74%) in the measured order, where the mark was 75% and chance gives 50%. Those cases rest on seven slabs, and no other ligand or sort of surface was tested. With two or more ligands on the atom, one search alone can miss a far lower form. "], "members": [{"member": "1", "note": "[Al with 1 Cl] → [vacancy] + AlF₂Cl. Its own record lists a doubt.", "r²SCAN+rVV10": 4.28, "HSE06-D3(BJ)": 3.85, "rev-vdW-DF2": 3.6, "RPBE": 2.3, "ωB97M-V": 4.11}, {"member": "2", "note": "[Al with 2 Cl] → [vacancy] + AlFCl₂. Its own record lists a doubt.", "r²SCAN+rVV10": 4.01, "HSE06-D3(BJ)": 3.68, "rev-vdW-DF2": 3.4, "RPBE": 2.01, "ωB97M-V": 3.89}, {"member": "3", "note": "[Al with 3 Cl] → [vacancy] + AlCl₃. By a learned potential, the surface with 3 Cl on its Al atom and 3 F fewer is metastable by about 0.4 eV. Its own record lists a doubt.", "r²SCAN+rVV10": 3.34, "HSE06-D3(BJ)": 3.09, "rev-vdW-DF2": 2.79, "RPBE": 1.24, "ωB97M-V": 3.26}], "agreement": {"margin": 0.03, "all methods but RPBE": {"on_each_member's_sign": {"agree": 3, "disagree": 0}, "on_each_pair's_order": {"agree": 3, "disagree": 0}}, "all methods": {"on_each_member's_sign": {"agree": 3, "disagree": 0}, "on_each_pair's_order": {"agree": 3, "disagree": 0}}, "HSE06-D3(BJ) against r²SCAN+rVV10": {"on_each_member's_sign": {"agree": 3, "disagree": 0}, "on_each_pair's_order": {"agree": 3, "disagree": 0}, "mean_difference": -0.337, "mean_absolute_difference_as_percent_of_the_mean_size": 8.7, "mean_absolute_difference_in_changes_between_members_as_percent_of_their_mean_size": 19.1}, "rev-vdW-DF2 against r²SCAN+rVV10": {"on_each_member's_sign": {"agree": 3, "disagree": 0}, "on_each_pair's_order": {"agree": 3, "disagree": 0}, "mean_difference": -0.613, "mean_absolute_difference_as_percent_of_the_mean_size": 15.8, "mean_absolute_difference_in_changes_between_members_as_percent_of_their_mean_size": 13.8}, "ωB97M-V against r²SCAN+rVV10": {"on_each_member's_sign": {"agree": 3, "disagree": 0}, "on_each_pair's_order": {"agree": 3, "disagree": 0}, "mean_difference": -0.123, "mean_absolute_difference_as_percent_of_the_mean_size": 3.2, "mean_absolute_difference_in_changes_between_members_as_percent_of_their_mean_size": 9.6}, "RPBE against r²SCAN+rVV10": {"on_each_member's_sign": {"agree": 3, "disagree": 0}, "on_each_pair's_order": {"agree": 3, "disagree": 0}, "mean_difference": -2.03, "mean_absolute_difference_as_percent_of_the_mean_size": 52.3, "mean_absolute_difference_in_changes_between_members_as_percent_of_their_mean_size": 12.8}}}, {"quantity": "the energy of the whole removal from this site, in eV", "methods_and_checks": ["A model of a step in thermal atomic layer etching. Materials and reagents are varied systematically, so this pair needn't be a known or workable etch. Each value is the energy of its equation's right side less the left, so a large positive one is a very unfavourable step. What isn't in square brackets is a gas. Each gas is the one written molecule, though some would condense or form dimers, as those of Al and Ga do strongly. Plane-wave PAW DFT, with no zero-point terms. Learned potentials proposed the structures, r²SCAN+rVV10 converged them, and any other method is a single point on those. RPBE has no dispersion term, so can put a state that dispersion binds, as it does a large adsorbed molecule, far too high. This sort missed our check against the temperatures at which chlorosilanes and TiCl₄ begin to etch fluoride powders, which tests only an order. Over 17 cases, the energy of an atom's whole removal from one flat face in r²SCAN+rVV10 put 28 of 38 like pairs (74%) in the measured order, where the mark was 75% and chance gives 50%. Those cases rest on seven slabs, and no other ligand or sort of surface was tested. With two or more ligands on the atom, one search alone can miss a far lower form. "], "members": [{"member": "1", "note": "[surface] + HCl → [vacancy] + AlF₂Cl + HF. Its own record lists a doubt.", "r²SCAN+rVV10": 4.6, "HSE06-D3(BJ)": 4.08, "rev-vdW-DF2": 3.92, "RPBE": 2.62, "ωB97M-V": 4.41}, {"member": "2", "note": "[surface] + 2 HCl → [vacancy] + AlFCl₂ + 2 HF. Its own record lists a doubt.", "r²SCAN+rVV10": 4.83, "HSE06-D3(BJ)": 4.24, "rev-vdW-DF2": 4.16, "RPBE": 2.83, "ωB97M-V": 4.63}, {"member": "3", "note": "[surface] + 3 HCl → [vacancy] + AlCl₃ + 3 HF. Its own record lists a doubt.", "r²SCAN+rVV10": 5.06, "HSE06-D3(BJ)": 4.4, "rev-vdW-DF2": 4.41, "RPBE": 3.05, "ωB97M-V": 4.86}], "agreement": {"margin": 0.03, "all methods but RPBE": {"on_each_member's_sign": {"agree": 3, "disagree": 0}, "on_each_pair's_order": {"agree": 3, "disagree": 0}}, "all methods": {"on_each_member's_sign": {"agree": 3, "disagree": 0}, "on_each_pair's_order": {"agree": 3, "disagree": 0}}, "HSE06-D3(BJ) against r²SCAN+rVV10": {"on_each_member's_sign": {"agree": 3, "disagree": 0}, "on_each_pair's_order": {"agree": 3, "disagree": 0}, "mean_difference": -0.59, "mean_absolute_difference_as_percent_of_the_mean_size": 12.2, "mean_absolute_difference_in_changes_between_members_as_percent_of_their_mean_size": 30.4}, "rev-vdW-DF2 against r²SCAN+rVV10": {"on_each_member's_sign": {"agree": 3, "disagree": 0}, "on_each_pair's_order": {"agree": 3, "disagree": 0}, "mean_difference": -0.667, "mean_absolute_difference_as_percent_of_the_mean_size": 13.8, "mean_absolute_difference_in_changes_between_members_as_percent_of_their_mean_size": 6.5}, "ωB97M-V against r²SCAN+rVV10": {"on_each_member's_sign": {"agree": 3, "disagree": 0}, "on_each_pair's_order": {"agree": 3, "disagree": 0}, "mean_difference": -0.197, "mean_absolute_difference_as_percent_of_the_mean_size": 4.1, "mean_absolute_difference_in_changes_between_members_as_percent_of_their_mean_size": 2.2}, "RPBE against r²SCAN+rVV10": {"on_each_member's_sign": {"agree": 3, "disagree": 0}, "on_each_pair's_order": {"agree": 3, "disagree": 0}, "mean_difference": -2.0, "mean_absolute_difference_as_percent_of_the_mean_size": 41.3, "mean_absolute_difference_in_changes_between_members_as_percent_of_their_mean_size": 6.5}}}, {"quantity": "the energy to take up the last ligand from another reagent, in eV", "methods_and_checks": ["A model of a step in thermal atomic layer etching. Materials and reagents are varied systematically, so this pair needn't be a known or workable etch. Each value is the energy of its equation's right side less the left, so a large positive one is a very unfavourable step. What isn't in square brackets is a gas. Each gas is the one written molecule, though some would condense or form dimers, as those of Al and Ga do strongly. Plane-wave PAW DFT, with no zero-point terms. Learned potentials proposed the structures, r²SCAN+rVV10 converged them, and any other method is a single point on those. RPBE has no dispersion term, so can put a state that dispersion binds, as it does a large adsorbed molecule, far too high. This sort missed our check against the temperatures at which chlorosilanes and TiCl₄ begin to etch fluoride powders, which tests only an order. Over 17 cases, the energy of an atom's whole removal from one flat face in r²SCAN+rVV10 put 28 of 38 like pairs (74%) in the measured order, where the mark was 75% and chance gives 50%. Those cases rest on seven slabs, and no other ligand or sort of surface was tested. With two or more ligands on the atom, one search alone can miss a far lower form. "], "members": [{"member": "1", "note": "[surface] + SiCl₄ → [Al with 1 Cl] + SiFCl₃. Its own record lists a doubt.", "r²SCAN+rVV10": -0.22, "HSE06-D3(BJ)": -0.2, "rev-vdW-DF2": -0.16, "RPBE": -0.14, "ωB97M-V": -0.23}, {"member": "2", "note": "[Al with 1 Cl] + SiCl₄ → [Al with 2 Cl] + SiFCl₃. Its own record lists a doubt.", "r²SCAN+rVV10": -0.06, "HSE06-D3(BJ)": -0.11, "rev-vdW-DF2": -0.04, "RPBE": 0.03, "ωB97M-V": -0.08}, {"member": "3", "note": "[Al with 2 Cl] + SiCl₄ → [Al with 3 Cl] + SiFCl₃. By a learned potential, the surface with 3 Cl on its Al atom and 3 F fewer is metastable by about 0.4 eV. Its own record lists a doubt.", "r²SCAN+rVV10": 0.37, "HSE06-D3(BJ)": 0.31, "rev-vdW-DF2": 0.38, "RPBE": 0.52, "ωB97M-V": 0.34}], "agreement": {"margin": 0.03, "all methods but RPBE": {"on_each_member's_sign": {"agree": 3, "disagree": 0}, "on_each_pair's_order": {"agree": 3, "disagree": 0}}, "all methods": {"on_each_member's_sign": {"agree": 2, "disagree": 0, "too_close_to_tell": 1}, "on_each_pair's_order": {"agree": 3, "disagree": 0}}, "HSE06-D3(BJ) against r²SCAN+rVV10": {"on_each_member's_sign": {"agree": 3, "disagree": 0}, "on_each_pair's_order": {"agree": 3, "disagree": 0}, "mean_difference": -0.03, "mean_absolute_difference_as_percent_of_the_mean_size": 20.0, "mean_absolute_difference_in_changes_between_members_as_percent_of_their_mean_size": 13.6}, "rev-vdW-DF2 against r²SCAN+rVV10": {"on_each_member's_sign": {"agree": 3, "disagree": 0}, "on_each_pair's_order": {"agree": 3, "disagree": 0}, "mean_difference": 0.03, "mean_absolute_difference_as_percent_of_the_mean_size": 13.8, "mean_absolute_difference_in_changes_between_members_as_percent_of_their_mean_size": 8.5}, "ωB97M-V against r²SCAN+rVV10": {"on_each_member's_sign": {"agree": 3, "disagree": 0}, "on_each_pair's_order": {"agree": 3, "disagree": 0}, "mean_difference": -0.02, "mean_absolute_difference_as_percent_of_the_mean_size": 9.2, "mean_absolute_difference_in_changes_between_members_as_percent_of_their_mean_size": 3.4}, "RPBE against r²SCAN+rVV10": {"on_each_member's_sign": {"agree": 2, "disagree": 0, "too_close_to_tell": 1}, "on_each_pair's_order": {"agree": 3, "disagree": 0}, "mean_difference": 0.107, "mean_absolute_difference_as_percent_of_the_mean_size": 49.2, "mean_absolute_difference_in_changes_between_members_as_percent_of_their_mean_size": 11.9}}}, {"quantity": "the energy of the whole removal from this site by that reagent, in eV", "methods_and_checks": ["A model of a step in thermal atomic layer etching. Materials and reagents are varied systematically, so this pair needn't be a known or workable etch. Each value is the energy of its equation's right side less the left, so a large positive one is a very unfavourable step. What isn't in square brackets is a gas. Each gas is the one written molecule, though some would condense or form dimers, as those of Al and Ga do strongly. Plane-wave PAW DFT, with no zero-point terms. Learned potentials proposed the structures, r²SCAN+rVV10 converged them, and any other method is a single point on those. RPBE has no dispersion term, so can put a state that dispersion binds, as it does a large adsorbed molecule, far too high. This sort missed our check against the temperatures at which chlorosilanes and TiCl₄ begin to etch fluoride powders, which tests only an order. Over 17 cases, the energy of an atom's whole removal from one flat face in r²SCAN+rVV10 put 28 of 38 like pairs (74%) in the measured order, where the mark was 75% and chance gives 50%. Those cases rest on seven slabs, and no other ligand or sort of surface was tested. With two or more ligands on the atom, one search alone can miss a far lower form. "], "members": [{"member": "1", "note": "[surface] + SiCl₄ → [vacancy] + AlF₂Cl + SiFCl₃. Its own record lists a doubt.", "r²SCAN+rVV10": 4.06, "HSE06-D3(BJ)": 3.65, "rev-vdW-DF2": 3.44, "RPBE": 2.16, "ωB97M-V": 3.89}, {"member": "2", "note": "[surface] + 2 SiCl₄ → [vacancy] + AlFCl₂ + 2 SiFCl₃. Its own record lists a doubt.", "r²SCAN+rVV10": 3.74, "HSE06-D3(BJ)": 3.37, "rev-vdW-DF2": 3.2, "RPBE": 1.91, "ωB97M-V": 3.59}, {"member": "3", "note": "[surface] + 3 SiCl₄ → [vacancy] + AlCl₃ + 3 SiFCl₃. Its own record lists a doubt.", "r²SCAN+rVV10": 3.43, "HSE06-D3(BJ)": 3.09, "rev-vdW-DF2": 2.97, "RPBE": 1.66, "ωB97M-V": 3.29}], "agreement": {"margin": 0.03, "all methods but RPBE": {"on_each_member's_sign": {"agree": 3, "disagree": 0}, "on_each_pair's_order": {"agree": 3, "disagree": 0}}, "all methods": {"on_each_member's_sign": {"agree": 3, "disagree": 0}, "on_each_pair's_order": {"agree": 3, "disagree": 0}}, "HSE06-D3(BJ) against r²SCAN+rVV10": {"on_each_member's_sign": {"agree": 3, "disagree": 0}, "on_each_pair's_order": {"agree": 3, "disagree": 0}, "mean_difference": -0.373, "mean_absolute_difference_as_percent_of_the_mean_size": 10.0, "mean_absolute_difference_in_changes_between_members_as_percent_of_their_mean_size": 11.1}, "rev-vdW-DF2 against r²SCAN+rVV10": {"on_each_member's_sign": {"agree": 3, "disagree": 0}, "on_each_pair's_order": {"agree": 3, "disagree": 0}, "mean_difference": -0.54, "mean_absolute_difference_as_percent_of_the_mean_size": 14.4, "mean_absolute_difference_in_changes_between_members_as_percent_of_their_mean_size": 25.4}, "ωB97M-V against r²SCAN+rVV10": {"on_each_member's_sign": {"agree": 3, "disagree": 0}, "on_each_pair's_order": {"agree": 3, "disagree": 0}, "mean_difference": -0.153, "mean_absolute_difference_as_percent_of_the_mean_size": 4.1, "mean_absolute_difference_in_changes_between_members_as_percent_of_their_mean_size": 4.8}, "RPBE against r²SCAN+rVV10": {"on_each_member's_sign": {"agree": 3, "disagree": 0}, "on_each_pair's_order": {"agree": 3, "disagree": 0}, "mean_difference": -1.83, "mean_absolute_difference_as_percent_of_the_mean_size": 49.0, "mean_absolute_difference_in_changes_between_members_as_percent_of_their_mean_size": 20.6}}}]}